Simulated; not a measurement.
{"formula": "Sc3SbPO", "space_group": "P2_1/m", "property": "orbital make-up of the electronic states", "method": {"name": "r²SCAN, with Löwdin's projections of the states", "program": "our DFT code", "known_error": "In our tests on 61 crystals, our DFT code and VASP agreed within 0.05 eV on a centre and 1 point on a share nine times in ten, but another choice of orbitals often changes a share by 10 to 60% of itself, and typically moves a centre by 0.1 eV, or by 0.3 for an early metal's d and 0.7 for a metal's p."}, "notes": ["Our DFT code projects the states on free atoms' orbitals, made orthogonal by Löwdin's method, and our own script averages over energy, so counts and shares are approximate.", "A shell's centre is the mean energy of the middle 80% of its filled states, over all its element's atoms, and its marks are the means around their 10% and 90% points. Its count includes its share of the bonds, so a formally empty shell has one too.", "What a shell has below the lowest energy that is counted, as in the 2s bands of N, O and F, is left out, so its count can be short.", "Energies are from the Fermi level, and states are counted down to −12 eV, or −17 for Sb 5s. A shell may have gaps between its marks, so its centre is a mean and needn't be a level. Weight in a distant band can pull a mark far out, and the centre too.", "Densities of states are of both spins, and are converged to about 5%, except beside narrow peaks and in dips. Those at the Fermi level are averaged over about 0.1 eV, so beside a steep edge they take in its tail.", "The rest of the states lies in shells that aren't named, such as most elements' outer s, or in no orbital, as between the atoms. Most metals' empty p shells aren't projected on, so their neighbours' counts and shares take in part of that weight.", "The d shell of Sc is wide enough to take in part of the neighbours' states, so its weight in the filled states and at the Fermi level can be too high.", "These states are calculated without spin–orbit coupling, which would split Sb 5p."], "structure": {"cell": {"a": 8.081, "b": 3.811, "c": 8.228, "beta": 101.79}, "sites": [["Sc", "2e", 0.0753, 0.25, 0.3501], ["Sc", "2e", 0.3399, 0.25, 0.9851], ["Sc", "2e", 0.623, 0.25, 0.3447], ["Sb", "2e", 0.6748, 0.25, 0.7179], ["P", "2e", 0.1521, 0.25, 0.6716], ["O", "2e", 0.5923, 0.25, 0.0881]], "relaxed_in": "r²SCAN", "starting_structure": "a calculated one from the Alexandria database"}, "values": {"filled_shells": {"Sc 3d": {"electrons_per_atom": 1.7, "centre_eV": -3.3, "lower_mark_eV": -7.8, "upper_mark_eV": -0.3}, "Sb 5s": {"electrons_per_atom": 1.6, "centre_eV": -9.81, "lower_mark_eV": -10.3, "upper_mark_eV": -8.0}, "Sb 5p": {"electrons_per_atom": 4.1, "centre_eV": -2.82, "lower_mark_eV": -4.7, "upper_mark_eV": -1.6}, "P 3p": {"electrons_per_atom": 4.1, "centre_eV": -3.39, "lower_mark_eV": -4.7, "upper_mark_eV": -2.3}, "O 2p": {"electrons_per_atom": 4.9, "centre_eV": -6.09, "lower_mark_eV": -6.9, "upper_mark_eV": -4.4}}, "states_at_the_fermi_level_per_eV_per_atom": 0.39, "mean_states_per_eV_per_atom_in_ranges_from_the_fermi_level": {"−1.5 to 0 eV": 0.17, "−0.3 to 0 eV": 0.43, "0 to 0.3 eV": 0.39, "0 to 1.5 eV": 0.69}, "shares_at_the_fermi_level_percent": {"Sc 3d": 83, "Sb 5p": 3, "O 2p": 2, "P 3p": 2, "the rest": 11}, "states_at_the_fermi_level_per_eV_per_atom_of_its_element": {"Sc 3d": 0.64, "Sb 5s": 0.003, "Sb 5p": 0.08, "P 3p": 0.036, "O 2p": 0.036}}, "ground_state": {"method": "r²SCAN", "program": "our DFT code", "energy_above_hull_meV_per_atom": 94, "magnetic_order": "none"}, "notes_on_the_results": {"notes": ["Within 1.5 eV of the Fermi level the density of states, per eV and atom and averaged over about 0.1 eV, is highest (0.90) at the upper end of that range. Within 1.5 eV of the Fermi level it is lowest (0.067) at −0.65 eV."]}, "run_times": {"this_property": ["Our DFT code, r²SCAN single point with density of states (12 atoms, 225 k-points, 1,224-point k-mesh for the density of states): 55 s on 16 vCPUs (Intel Xeon)."]}}